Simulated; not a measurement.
{"formula": "RbCrSe2", "space_group": "R3m", "property": "lattice thermal conductivity", "of": {"temperature_K": 600}, "method": {"name": "the phonons' Boltzmann equation with three-phonon, four-phonon and isotope scattering but none by spins, and wave-like tunnelling between branches, on forces from r²SCAN", "program": "The DFT code, phono3py 4.13 and FourPhonon 1.3, with our own scripts for the force constants", "known_error": "In our test of r²SCAN near 300 K on 44 crystals that are bonded in three dimensions, it lay typically 13% above single crystals' measured values and 50% above polycrystals', and one in ten was off by a factor of 2. None of those was a metal or a magnet, or held hydrogen."}, "notes": ["The crystal is taken as perfectly ordered, and any mixing of its elements on one kind of site, as in a solid solution, would usually lower the conductivity, and greatly if their masses differ widely.", "The conductivity is a mean over directions, for the perfect lattice as it is at 0 K, whether or not that survives to this temperature.", "The force constants were fitted to the forces in 150 randomly displaced supercells, with Born charges found by perturbation theory with PBEsol+U, on the crystal as relaxed in that, with a U of 2.8 eV on Cr.", "The forces are those of the ferromagnetic state that was calculated, at 0 K. Heat that the spins carry is left out, and so is their scattering of phonons. That scattering would lower the lattice's part, above all where the spins are disordered. In our test at 300 K, MnF₂, MnO and MnTe, and NiO and Fe₂O₃ with a U, came out at 0.7 to 1.4 times their measured conductivities, but Cr₂O₃ at 3.4 times.", "The strongest bonds set the cubic forces' share, which says little of a loosely held atom.", "The carriers' medians are weighted by the heat that each mode carries, and that of the free path needn't be the product of the other two. These medians follow whichever modes still carry the heat, so more scattering can raise them.", "The carriers' speed along a direction is only its part that way, and the figures that name no direction are of the mean.", "Branches are counted from the lowest at each wavevector.", "The phonons' mesh has 3,969 wavevectors, and a listed mode's share of the heat is that of all its equivalent wavevectors together. The modes nearest Γ also stand for the longer waves that the mesh misses, so their shares, and those of the lowest frequencies, depend on the mesh. The four-phonon rates are sampled at random, so the lifetime and share of a mode that is scattered mostly that way can be far off.", "Tunnelling between branches is in the conductivity, and is left out of the shares of the heat and of the medians.", "An element's sites are numbered in the order in which the structure lists them.", "The heat capacity and the diffusivity too are the vibrations' alone.", "Wavevectors q are in the reciprocal axes of the conventional cell.", "The remaining notes are on the crystal's structure and ground state.", "r²SCAN can choose the wrong magnetic order, or give one to a crystal that really has none."], "caution": "The crystal's structure or ground state is in some doubt; see the notes after the results.", "structure": {"cell": {"a": 3.85, "c": 23.262}, "sites": [["Rb", "3a", 0, 0, 0], ["Cr", "3a", 0, 0, 0.1682], ["Se", "3a", 0, 0, 0.5586], ["Se", "3a", 0, 0, 0.7773]], "relaxed_in": "r²SCAN", "starting_structure": "a calculated one from the Materials Project"}, "values": {"conductivity_W_per_m_K": 2.1, "conductivity_by_axis_W_per_m_K": {"a": 2.5, "b": 2.5, "c": 1.2}, "isotopically_pure_conductivity_W_per_m_K": 2.1, "conductivity_in_100_nm_grains_W_per_m_K": 1.7, "conductivity_by_axis_within_one_100_nm_grain_W_per_m_K": {"a": 2.1, "b": 2.1, "c": 0.92}, "frequency_below_which_heat_is_carried_in_100_nm_grains_cm-1": {"50%": 72, "90%": 133}, "percent_of_heat_by_the_lowest_three_branches_in_100_nm_grains": 57, "lattice_thermal_diffusivity_mm2_per_s": 1.3, "isochoric_heat_capacity_MJ_per_m3_K": 1.64, "heat_carriers": {"median_free_path_nm": 7.6, "median_speed_km_per_s": 2.0, "median_lifetime_ps": 3.8, "percent_of_heat_capacity_that_carries_half_the_heat": 3.3}, "heat_carriers_along_the_best_direction": {"median_speed_km_per_s": 1.6, "median_lifetime_ps": 3.4, "percent_of_heat_capacity_that_carries_half_the_heat": 2.7}, "heat_carriers_along_the_worst_direction": {"median_speed_km_per_s": 1.6, "median_lifetime_ps": 5.5, "percent_of_heat_capacity_that_carries_half_the_heat": 0.6}, "frequency_below_which_heat_is_carried_cm-1": {"50%": 60, "90%": 130}, "percent_of_heat_by_frequency_cm-1": {"0 to 20": 11, "20 to 40": 21, "40 to 60": 17, "60 to 80": 13, "80 to 100": 8, "100 to 120": 13, "120 to 140": 10, "140 to 160": 1, "160 to 180": 1, "over 180": 4}, "percent_of_heat_by_branch": {"1": 15, "2": 25, "3": 24, "4": 10, "5": 12, "6": 8, "7 to 12": 6}, "modes_that_carry_the_most_heat": [{"branch": 3, "at": "q = (1/21, 0, 0)", "equivalent_wavevectors": 6, "frequency_cm-1": 20, "speed_km_per_s": 4.2, "lifetime_ps": 59, "percent_of_heat": 6.0}, {"branch": 2, "at": "q = (1/21, 0, 0)", "equivalent_wavevectors": 6, "frequency_cm-1": 12, "speed_km_per_s": 2.4, "lifetime_ps": 100, "percent_of_heat": 3.4}, {"branch": 2, "at": "q = (1/21, 0, 1/3)", "equivalent_wavevectors": 6, "frequency_cm-1": 17, "speed_km_per_s": 2.5, "lifetime_ps": 69, "percent_of_heat": 2.4}, {"branch": 2, "at": "q = (0, 1/21, 1/3)", "equivalent_wavevectors": 6, "frequency_cm-1": 17, "speed_km_per_s": 2.5, "lifetime_ps": 66, "percent_of_heat": 2.2}, {"branch": 3, "at": "q = (0, 0, 1/3)", "equivalent_wavevectors": 2, "frequency_cm-1": 21, "speed_km_per_s": 4.3, "lifetime_ps": 36, "percent_of_heat": 1.5}, {"branch": 3, "at": "q = (1/21, 1/21, 0)", "equivalent_wavevectors": 6, "frequency_cm-1": 34, "speed_km_per_s": 3.9, "lifetime_ps": 16, "percent_of_heat": 1.1}, {"branch": 3, "at": "q = (2/21, 1/21, 0)", "equivalent_wavevectors": 12, "frequency_cm-1": 50, "speed_km_per_s": 3.4, "lifetime_ps": 12, "percent_of_heat": 1.1}, {"branch": 3, "at": "q = (1/21, 0, 1/3)", "equivalent_wavevectors": 6, "frequency_cm-1": 28, "speed_km_per_s": 4.0, "lifetime_ps": 11, "percent_of_heat": 0.9}], "heat_capacity_weighted_anharmonic_linewidth_percent_of_frequency": 3.0, "cubic_forces_at_classical_thermal_displacements_percent_of_harmonic": 25, "four_phonon_percent_of_heat_carrying_phonons_scattering": 16, "tunnelling_percent_of_conductivity": 4}, "ground_state": {"method": "r²SCAN", "program": "dft", "energy_above_hull_meV_per_atom": 0, "magnetic_order": "ferromagnetic", "kind_of_order_is_decided_in_this_method": false}, "notes_on_the_results": {"notes": ["The conductivity would be 22% higher without four-phonon scattering, and 5% lower in the relaxation-time approximation.", "Our own correction for the longest sound waves, which phono3py's mesh samples poorly, gives 8% of the conductivity.", "The grains' walls are taken to scatter every phonon. The conductivity in grains includes 0.09 W/(m K) of tunnelling, which was calculated again with the walls' scattering added to the modes' widths. The values by axis within one grain include tunnelling.", "Tunnelling isn't calculated again for the mean values without four-phonon scattering and with one isotope of each element, but is held at 0.09 W/(m K).", "By the fitted force constants, the lowest optical mode at Γ is 75 cm⁻¹, moving the atoms mostly perpendicular to c, with 71% of its kinetic energy on Rb and 19% on Se (11% on Se2); and the lowest mode of the waves that double the cell, at q = (0, 0, 3/2), is 39 cm⁻¹, moving the atoms mostly perpendicular to c, with 72% of its kinetic energy on Se (36% on Se2 and 36% on Se1) and 27% on Cr. Under 40 cm⁻¹ the fit can be off by tens of cm⁻¹, and can hide a weak instability. A mode can be low because its atoms are heavy, so these shares needn't show which atom is held most loosely.", "A separate calculation of its harmonic spectrum, by frozen waves, found no imaginary mode at its own wavevectors.", "The remaining notes are on the crystal's structure and ground state.", "The magnetic order is undecided, since the lowest states are too close to rank with confidence.", "The gap depends on the order: in r²SCAN and on the same k-points, another state, with opposed spins and no net moment, has a gap that is 0.14 eV wider.", "Without a U, the gap in r²SCAN of a compound with moments on an open d shell can be several times too narrow."]}, "run_times": {"this_property": ["Drawing of randomly displaced supercells: 1 s on 4 vCPUs (AMD EPYC).", "r²SCAN single point, 104 runs (spin-polarised): from 7 s (24 atoms, 12 k-points) to 84 s (32 atoms, 3×3×3 k-mesh) on 16 vCPUs, summing to 38 min.", "r²SCAN single point, 50 runs (spin-polarised): from 30 s (16 atoms, 18 k-points) to 59 s (20 atoms, 12 k-points) on 4 vCPUs (Intel Xeon), summing to 34 min.", "PBEsol+U single point, 2 runs (4 atoms, spin-polarised): 7 s (100 k-points) and 11 s (400 k-points) on 4 vCPUs (Intel Xeon).", "PBEsol+U relaxation (4 atoms, 242 k-points, spin-polarised, 5 steps): 18 s on 4 vCPUs (Intel Xeon).", "PBEsol+U single point with band energies, 3 runs (4 atoms, 400 k-points, spin-polarised): from 10 s (bands at 38 k-points) to 21 s (bands at 151 k-points) on 4 vCPUs (Intel Xeon), summing to 46 s.", "PBEsol+U DFPT permittivity and Born charges with their ground state (4 atoms, 256 k-points, further k-points of its own for the field's response, spin-polarised): 85 s on 4 vCPUs (Intel Xeon).", "phono3py and FourPhonon, phonon Boltzmann transport with three-phonon scattering and randomly sampled four-phonon processes, after a fit of force constants to given forces (4 atoms, 3,969 three-phonon q-points): 4.6 min on 16 vCPUs (AMD EPYC).", "Together these used 14 vCPU-hours."]}}